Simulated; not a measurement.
{"formula": "SrAg2SiSeS3", "space_group": "P1", "property": "second-order optical susceptibility", "method": {"name": "r²SCAN perturbation theory to third order, for the electrons at low frequency with the ions held", "program": "The DFT code, with our own scripts for the figures over directions", "known_error": "In our tests on CdTe, ZnGeP₂, GaAs and ZnO, whose gaps in r²SCAN are under 1.5 eV, the largest entries were 1.2, 1.2, 1.35 and 3.2 times those measured with infrared light (ZnO's by Zu et al., arXiv:2304.14532), and a smaller entry was far rougher."}, "notes": ["The response has local fields but no excitons, and keeps r²SCAN's own gap, which is about 1.0 eV on its k-mesh, though a mesh can miss the band edges.", "d is half of χ⁽²⁾, in Voigt's notation with x along a and y in the plane of a and b. Symmetry, and Kleinman's at low frequency, gives the entries that aren't listed, and all change sign in the inverted crystal.", "A powder's d is Kurtz and Perry's root mean square over orientations, which ignores phase matching. The largest d is a size, without its sign.", "The remaining notes are on the crystal's structure and ground state.", "r²SCAN puts Cu's and Ag's filled d levels too high, so such a compound's gap is typically 0.6 to 1.1 eV too narrow, and can close."], "structure": {"cell": {"a": 6.167, "b": 6.19, "c": 6.189, "alpha": 111.87, "beta": 102.84, "gamma": 112.93}, "sites": [["Ag", "1a", 0, 0, 0], ["Ag", "1a", 0.4114, -0.0004, 0.3831], ["Sr", "1a", 0.2029, 0.5058, 0.6864], ["Si", "1a", 0.688, 0.4887, 0.1705], ["Se", "1a", 0.0402, 0.8768, 0.5289], ["S", "1a", 0.352, 0.493, 0.2], ["S", "1a", 0.6769, 0.1353, 0.1571], ["S", "1a", 0.7204, 0.4972, 0.838]], "relaxed_in": "r²SCAN", "starting_structure": "a calculated one from the Open Quantum Materials Database"}, "values": {"powder_d_pm_per_V": 4.02, "largest_d_with_pump_and_harmonic_polarised_alike_pm_per_V": 7.38, "light_polarised_for_that_d": "at θ = 87° from z and φ = 14° from x", "d_pm_per_V": {"d11": -6.68, "d22": -5.06, "d23": 2.55, "d33": -1.71, "d16": -1.7, "d13": 1.46, "d32": 0.86, "d31": -0.73, "d12": 0.1, "d14": 0.03}, "refractive_indices_for_light_polarised": {"at θ = 55° from z and φ = −32° from x": 2.314, "at θ = 35° from z and φ = 150° from x": 2.467, "at θ = 89° from z and φ = 58° from x": 2.537}, "miller_ratio_pm_per_V": 0.033}, "ground_state": {"method": "r²SCAN", "program": "dft", "energy_above_hull_meV_per_atom": 16, "magnetic_order": "none"}, "notes_on_the_results": {"notes": ["Miller's ratio is the powder's d over the cube of the mean linear susceptibility. The run bounds its own numerical error at 0.06 pm/V in an entry of d."]}, "run_times": {"this_property": ["r²SCAN DFPT Raman tensors and χ⁽²⁾ with their ground state (8 atoms, 4×4×4 k-mesh, 6×6×6 k-mesh for the density and further k-points of its own for the field's response): 7.7 min on 16 vCPUs (Intel Xeon)."]}}